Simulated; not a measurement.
{"property": "binding energies and charge levels of a defect pair", "host": "crystalline InGaZnO₄, with Ga and Zn ordered in rows", "formula": "InGaZnO4", "space_group": "P2/m", "defect": "Li on a site of Zn next to Sn on a site of Ga", "symbol": "Li_Zn–Sn_Ga", "method": "The defects' values and the gaps are calculated by DFT, and not measured. The main ones are the hybrid HSE06's, with PBE0's and r²SCAN's beside them where those were obtained. The program is the DFT code, a plane-wave PAW code, at 420 eV, with one mean-value k-point in each supercell. In every functional the cell is held at r²SCAN's lattice, and the host's sites and the distances between them are r²SCAN's. At each charge r²SCAN relaxed many starts in the small cell (sites, bonds made or broken, spins and random moves), and the best of those in the main cell. HSE06 then relaxed the best few at the charges that might be stable, with further starts where a carrier might settle on one atom. PBE0, whose gap is wider, relaxed HSE06's lowest states again. Charged cells have Kumagai and Oba's correction (Phys. Rev. B 89, 195205), by our own code, with the static permittivity. Band edges are the perfect crystal's in the same functional, a hybrid's from a coarse mesh plus r²SCAN's change to a fine one, and they aren't shifted to the measured gap. As a check of the size, r²SCAN's lowest structures were relaxed again in the large cell. There is no spin–orbit coupling, dispersion term or vibrational energy. Each run's spin is collinear and fixed. Open shells with no net spin were tried only on dangling bonds in a covalent crystal, or where some moments had turned over by themselves. Holes on separate anions were mostly tried only with parallel spins, so their net spin is undecided.", "known_error": "Against 60 measured levels of pairs, most of them in Si and none a deep one in an oxide, this method's HSE06 missed by 0.09 eV on average and by at most 0.42, so close levels or spins may be in the wrong order, and 14 of the 60 came out metastable or at or beyond a band's edge. Against 18 measured binding energies HSE06 missed by 0.21 eV on average and by at most 0.74, nearly always binding too strongly. Other functionals' values weren't checked against measurements. Levels in wide-gap oxides and nitrides are probably less sure, since they move with the share of exact exchange. The large cell moved about 95% of r²SCAN's levels and bindings by 0.09 eV or less, though it tends to move a layered host's further. Searching 61 defects again, with three times the random moves, found a lower state in HSE06 for 5 of them, by 0.2 to 0.5 eV, and at 7 of 183 stable charges.", "definitions": "The two parts are nearest neighbours of their kinds of site, and an interstitial lies beside its partner or on an atom beside it. A binding energy is the separate parts' energy less the pair's, so it's positive where they attract. At a fixed charge the parts share it in the cheapest way that their counted states allow, which may leave a hole (h⁺) or an electron (e⁻) to the crystal. At a given Fermi level each has its own stable charge, and electrons come and go at that level. A neutral defect is the lowest of its neutral state and its charged ones with their carriers given to the crystal, at the band's edge or self-trapped. Each charge has the lowest sites, shape and spin that were found for it, so a level may join states on unlike sites. Levels are thermodynamic. Stable charges, structures and unlabelled values are HSE06's. A level at or just beyond an edge is of a localised state, and may lie inside the real gap, above all where HSE06's is too narrow. Another functional's values are for the same charges, from its own valence band, and may lie outside its own gap. They're left out where no such state was obtained in it, or its lowest isn't counted. A state isn't counted if a carrier has over 30% of its weight spread on the far half of the atoms, so shallow, hydrogen-like levels are missing, and such a donor or acceptor shows as charged across the gap. Nor is one in which the host breaks down at an extreme charge, by joining its anions with more holes than the parts bring or by further atoms leaving their sites, though most that have a milder charge's shape do count, as do most pairs with v_O at +2. Such states weren't searched in full. A state's energy is its cell's less the perfect cell's, with its electrons exchanged at the valence band's top and no reservoir for its atoms. Its nearest atoms are in Å from its middle. An atom's moment is the spin in its share of the cell, which can be a neighbour's dangling bond's. A small v is a vacancy.", "notes_with_values_in_HSE06_unless_they_name_another_method": [], "band_gap_eV": {"HSE06": 2.98, "PBE0": 3.68, "r2SCAN": 1.78}, "binding_energies": {"at_fixed_charge": [{"reaction": "Li_Zn(+1) + Sn_Ga(+1) → Li_Zn–Sn_Ga(+2)", "binding_eV": {"HSE06": -0.09, "PBE0": -0.09}}, {"reaction": "Li_Zn(0) + Sn_Ga(+1) → Li_Zn–Sn_Ga(+1)", "binding_eV": {"HSE06": 0.08, "PBE0": 0.08}}, {"reaction": "Li_Zn(-1) + Sn_Ga(+1) → Li_Zn–Sn_Ga(0)", "binding_eV": {"HSE06": 0.49, "PBE0": 0.49, "r2SCAN": 0.48, "r2SCAN_in_the_large_cell": 0.49}}], "by_fermi_level_in_HSE06": [{"fermi_level": "the valence band's top", "reaction": "Li_Zn(+1) + Sn_Ga(+1) → Li_Zn–Sn_Ga(+2)", "binding_eV": {"HSE06": -0.09}}, {"fermi_level": "mid-gap", "reaction": "Li_Zn(-1) + Sn_Ga(+1) → Li_Zn–Sn_Ga(0)", "binding_eV": {"HSE06": 0.49}}, {"fermi_level": "the conduction band's bottom", "reaction": "Li_Zn(-1) + Sn_Ga(+1) → Li_Zn–Sn_Ga(0)", "binding_eV": {"HSE06": 0.49}}], "between_neutral_defects_in_HSE06": {"binding_eV": {"HSE06": 2.87}, "with_their_carriers_in_the_crystal": ["Sn_Ga(+1)"]}}, "stable_charges_in_HSE06": [2, 1, 0], "charge_transition_levels": [{"transition": "(+2/+1)", "above_valence_band_eV": {"HSE06": 0.02, "PBE0": 0.4}, "below_conduction_band_in_HSE06_eV": 2.97}, {"transition": "(+1/0)", "above_valence_band_eV": {"HSE06": 0.19, "PBE0": 0.58}, "below_conduction_band_in_HSE06_eV": 2.79}], "parts_alone": {"Li_Zn": {"stable_charges_in_HSE06": [1, 0, -1], "charge_transition_levels": [{"transition": "(+1/0)", "above_valence_band_eV": {"HSE06": 0.19, "PBE0": 0.57}, "below_conduction_band_in_HSE06_eV": 2.79}, {"transition": "(0/-1)", "above_valence_band_eV": {"HSE06": 0.6, "PBE0": 0.98, "r2SCAN": 0.1}, "below_conduction_band_in_HSE06_eV": 2.39}]}, "Sn_Ga": {"stable_charges_in_HSE06": [1], "charge_transition_levels": []}}, "states": [{"method": "HSE06", "charge": 2, "stable_for_fermi_levels_eV": [0.0, 0.02], "net_spin_μB": 2, "structure": "One Li lies on a 5-fold site of Zn, with 5 O at 1.89 to 2.38 Å. One Sn lies on a 5-fold site of Ga, with 5 O at 1.96 to 2.08 Å. Those two atoms are 3.16 Å apart. Its largest moments, in μB, are 0.84 on O and 0.81 on O.", "energy_eV": {"HSE06": 869.467}, "of_which_Kumagai_Oba_correction_eV": 0.546, "nearest_atoms": ["Li -0.02 -0.91 -1.29", "Sn 0.02 0.91 1.29", "O -0.07 -1.00 -3.18", "O 1.70 1.90 1.11", "O 0.06 0.99 -0.79", "O 1.68 -1.87 -1.10", "O -1.67 1.93 1.16", "O 0.07 -1.09 1.08", "O 0.00 0.88 3.31", "O -1.78 -1.99 -1.04"], "next_state_found": {"method": "HSE06", "higher_by_eV": {"HSE06": 0.27}, "net_spin_μB": 2, "structure": "One Li lies on a 5-fold site of Zn, with 5 O at 1.91 to 2.40 Å. One Sn lies on a 5-fold site of Ga, with 5 O at 1.96 to 2.08 Å. Those two atoms are 3.17 Å apart. Its largest moments, in μB, are 0.81 on O, 0.36 on O and 0.12 on O."}}, {"method": "HSE06", "charge": 1, "stable_for_fermi_levels_eV": [0.02, 0.19], "net_spin_μB": 1, "structure": "One Li lies on a 5-fold site of Zn, with 5 O at 1.91 to 2.41 Å. One Sn lies on a 5-fold site of Ga, with 5 O at 1.96 to 2.08 Å. Those two atoms are 3.18 Å apart. Its largest moments, in μB, are 0.81 on O.", "energy_eV": {"HSE06": 869.484}, "of_which_Kumagai_Oba_correction_eV": 0.136, "nearest_atoms": ["Li 0.03 -0.95 -1.28", "Sn -0.03 0.95 1.28", "O -0.13 -0.99 -3.18", "O 1.65 -1.88 -0.78", "O 1.65 1.93 1.10", "O -0.05 -1.03 1.13", "O -1.74 1.97 1.13", "O 0.01 1.02 -0.80", "O -0.06 0.94 3.30", "O -1.83 -1.98 -1.05"], "next_state_found": {"method": "HSE06", "higher_by_eV": {"HSE06": 0.14}, "net_spin_μB": 1, "structure": "One Li lies on a 5-fold site of Zn, with 5 O at 1.92 to 2.18 Å. One Sn lies on a 5-fold site of Ga, with 5 O at 1.97 to 2.08 Å. Those two atoms are 3.02 Å apart. Its largest moments, in μB, are 0.69 on O and 0.11 on O."}}, {"method": "HSE06", "charge": 0, "stable_for_fermi_levels_eV": [0.19, 2.98], "net_spin_μB": 0, "structure": "One Li lies on a 5-fold site of Zn, with 5 O at 1.92 to 2.48 Å. One Sn lies on a 5-fold site of Ga, with 5 O at 1.96 to 2.07 Å. Those two atoms are 3.24 Å apart.", "energy_eV": {"HSE06": 869.677}, "of_which_Kumagai_Oba_correction_eV": 0, "nearest_atoms": ["Li -0.02 -0.99 -1.28", "Sn 0.02 0.99 1.28", "O -0.05 -0.94 -3.20", "O 0.05 -0.97 1.20", "O 1.71 1.97 1.09", "O 1.70 -1.85 -0.78", "O -1.68 2.01 1.15", "O -1.76 -1.93 -0.92", "O 0.00 1.00 3.31", "O 0.06 1.05 -0.79"], "next_state_found": {"method": "HSE06", "higher_by_eV": {"HSE06": 0.08}, "net_spin_μB": 0, "structure": "One Li lies on a 5-fold site of Zn, with 5 O at 1.95 to 2.51 Å. One Sn lies on a 5-fold site of Ga, with 5 O at 1.95 to 2.12 Å. Those two atoms are 3.34 Å apart."}}], "search": {"charges_tried": [-2, -1, 0, 1, 2], "r2SCAN_relaxations_in_the_small_cell": 258, "r2SCAN_relaxations_in_the_main_cell": 17, "HSE06_relaxations": 10}, "host_crystal": {"lattice": "relaxed in r²SCAN", "primitive_cell_Å": ["6.6339 0.0247 0.0277", "-1.6478 2.8541 0.0000", "1.6985 0.9806 8.6079"], "atoms_Å": ["Ga 1.6543 2.8578 0.0470", "In 1.6927 2.8800 5.5759", "Ga 0.0327 1.9216 2.4968", "O 1.6350 2.8467 2.2002", "O 0.0520 1.9327 0.3436", "O 6.6606 1.9428 4.4664", "O 5.0066 0.9878 6.7130", "Zn 1.6929 0.9774 8.5639", "In 5.0097 2.8923 5.5897", "Zn 3.3403 1.9285 2.5878", "O 5.0529 2.9173 2.3209", "O 3.2680 1.8868 0.2505", "O 3.3670 1.9440 4.5695", "O 1.6662 0.9620 6.5822"], "static_permittivity_in_r2SCAN_xx_yy_zz": [9.2, 9.1, 17.2], "supercells": {"small": {"atoms": 84, "nearest_image_Å": 9.9}, "main": {"atoms": 168, "nearest_image_Å": 13.2, "matrix": [[-2, -3, 1], [0, 3, -1], [-1, -3, -1]], "k_point": [0.147, 0.187, -0.292]}, "large": {"atoms": 336, "nearest_image_Å": 17.3}}}, "run_times": ["search of many r²SCAN relaxations, four at a time, in the small cell, 8 runs (84 atoms): 537 to 2,289 s each on 16 vCPUs (AMD EPYC).", "r²SCAN relaxation, in the main cell, 18 runs: 84 to 355 s each on 8 vCPUs (AMD EPYC, Intel Xeon).", "HSE06 band edges, in the primitive cell (14 atoms): 20 s on 32 vCPUs (AMD EPYC).", "r²SCAN band edges, in the primitive cell, 2 runs (14 atoms): 8 to 75 s each on 32 vCPUs (AMD EPYC).", "HSE06 relaxation, in the main cell, 11 runs: 7 to 26 s each on one H100.", "r²SCAN relaxation, in the large cell: 64 s on 32 vCPUs (AMD EPYC).", "r²SCAN relaxation, in the large cell: 7 s on one H100.", "PBE0 relaxation, in the main cell, 4 runs: 7 to 12 s each on one H100.", "PBE0 band edges, in the primitive cell (14 atoms): 19 s on 32 vCPUs (AMD EPYC)."]}